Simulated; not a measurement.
{"formula": "TiVTe4", "space_group": "C2/m", "property": "one free layer's structure and bands, and the energy to peel it off the crystal", "method": {"name": "r²SCAN+rVV10", "program": "dft", "known_error": "Layers with moments or a Hubbard U are all but untested against measurement, and in our tests of r²SCAN+rVV10 on others its exfoliation energies lay within the wide scatter of measurements for three crystals and 35% under the one measurement for a fourth, and of gapless layers only graphene has been compared, whose work function it put 0.3 eV too low."}, "notes": ["The layer's values leave out spin–orbit coupling.", "The free layer keeps the order of spins that it has within the crystal, though the crystal as a whole is antiferromagnetic, and no other was tried.", "r²SCAN can give a metal moments that the real one lacks, so the layer's may be false, and so may the bands that it has with them.", "The shortest contact between the crystal's layers is Te–Te.", "The layer was relaxed with about 14 Å of vacuum between its images, keeping its symmetry, and wasn't tested for distortions or unstable vibrations. Its cell is converged to about 0.3% by its stress, with any steps made between relaxations in fixed cells.", "The space group and the ground state are the bulk crystal's, as are the sizes of the errors in the later notes, though their warnings about the method hold for the layer too.", "The remaining notes are on the crystal's structure and ground state.", "r²SCAN+rVV10 can give a metal moments that are too large, or that the real one lacks, and can choose the wrong order."], "caution": "The crystal's structure or ground state is in some doubt; see the notes after the results.", "values": {"exfoliation_energy_meV_per_Å2": 22.0, "exfoliation_energy_meV_per_atom": 89, "layer_band_gap_eV": 0.0, "layer_states_at_fermi_level_per_eV_per_atom": 0.37, "layer_work_function_eV": 5.11, "layer_magnetic_order": "ferromagnetic", "layer_net_moment_μB_per_formula_unit": 1.5, "layer_thickness_between_outermost_nuclei_Å": 3.47, "layer_strain_when_freed_percent": {"least": -1.1, "greatest": -1.0}, "layer_spacing_in_the_crystal_Å": 6.6, "shortest_contact_between_layers_Å": 3.84}, "structure": {"free_layer": {"layer_group_in_its_standard_setting": "p2/m11", "cell": {"a": 3.686, "b": 6.419, "gamma": 90.0}, "columns": ["element", "x", "y", "height_Å", "moment_within_its_sphere_μB"], "atoms": [["Ti", 0.0, 0.0, 0.0, 0.09], ["V", 0.5, 0.5, 0.0, 1.65], ["Te", 0.5, 0.167, -1.736, -0.05], ["Te", 0.0, 0.6632, -1.711, -0.1], ["Te", 0.0, 0.3368, 1.711, -0.1], ["Te", 0.5, 0.833, 1.736, -0.05]], "relaxed_in": "r²SCAN+rVV10"}, "bulk_crystal": {"cell": {"a": 14.683, "b": 3.724, "c": 6.493, "beta": 115.92}, "sites": [["Ti", "2a", 0, 0, 0], ["V", "2d", 0, 0.5, 0.5], ["Te", "4i", 0.1275, 0, 0.4625], ["Te", "4i", 0.371, 0, 0.0393]], "relaxed_in": "r²SCAN+rVV10", "starting_structure": "a calculated one from the Alexandria database"}}, "ground_state": {"method": "r²SCAN+rVV10", "program": "dft", "energy_above_hull_meV_per_atom": 48, "magnetic_order": "antiferromagnetic", "kind_of_order_is_decided_in_this_method": false}, "notes_on_the_results": {"notes": ["The remaining notes are on the crystal's structure and ground state.", "The magnetic order is undecided, since the lowest states are too close to rank with confidence."]}, "run_times": {"this_property": ["r²SCAN+rVV10 single point, 11 runs (spin-polarised): from 17 s (6 atoms, 135 k-points, cell with vacuum) to 2.1 min (12 atoms, 675 k-points) on 16 vCPUs (AMD EPYC), summing to 14 min.", "r²SCAN+rVV10 relaxation in a fixed cell, 4 runs (6 atoms, 135 k-points, spin-polarised, cell with vacuum, 4 steps): 16 to 17 s each on 16 vCPUs (AMD EPYC), summing to 67 s.", "r²SCAN+rVV10 single point with band energies (6 atoms, 135 k-points, bands at 176 k-points, spin-polarised, cell with vacuum): 22 s on 16 vCPUs (AMD EPYC).", "Together these used 4.1 vCPU-hours."]}}